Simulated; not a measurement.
{"formula": "Li2CdGeS4", "space_group": "Pmn2_1", "property": "relaxed structure and ground state", "method": {"name": "r²SCAN+rVV10", "program": "dft", "in_general": "The crystal is relaxed with density functional theory in a plane-wave PAW code, using r²SCAN+rVV10, with spin. That is r²SCAN, a meta-GGA functional, with the nonlocal rVV10 term for dispersion forces. DFT starts from a learned potential's guess (PET-MAD or PET-OMat) where that lies near the starting structure, and from the starting structure too where the guess goes far. A few collinear magnetic orders are tried wherever a moment survives, and the relaxation keeps the starting symmetry unless such an order lowers it. All this is at 0 K, for perfectly ordered crystals, without zero-point energy, spin–orbit coupling or a Hubbard U."}, "structure": {"cell": {"a": 7.743, "b": 6.807, "c": 6.369}, "sites": [["Li", "4b", 0.2462, 0.1704, 0], ["Cd", "2a", 0, 0.3505, 0.4987], ["Ge", "2a", 0, 0.6742, 1.0013], ["S", "2a", 0, 0.3634, 0.8989], ["S", "2a", 0, 0.6938, 0.3487], ["S", "4b", 0.2291, 0.8331, 0.8783]], "relaxed_in": "r²SCAN+rVV10", "starting_structure": "a measured one from the Crystallography Open Database", "before_relaxation": {"space_group": "Pmn2_1", "cell": {"a": 7.737, "b": 6.85, "c": 6.369}, "sites": [["Li", "4b", 0.2454, 0.1689, 0], ["Cd", "2a", 0, 0.3525, 0.4947], ["Ge", "2a", 0, 0.6739, 0.9981], ["S", "2a", 0, 0.3659, 0.8947], ["S", "2a", 0, 0.6928, 0.3441], ["S", "4b", 0.2293, 0.8313, 0.8768]]}}, "values": {"volume_Å3_per_atom": 20.98, "density_g_per_cm3": 3.24, "formation_energy_eV_per_atom": -0.997, "cohesive_energy_eV_per_atom": 3.61, "band_gap_eV": 2.84, "least_direct_gap_eV": 2.84, "magnetic_order": "none"}, "measured": ["Measured at an unlisted temperature: a = 7.737 Å, b = 6.850 Å and c = 6.369 Å (Lekse et al., Inorganic Chemistry, 2009; COD 4302973). The relaxed volume is 0.6% smaller. In the measured cell, the relaxed fractional coordinates put every atom within 0.03 Å of its measured place."], "notes_on_the_results": {"notes": ["Relaxed Li₂CdGeS₄: space group Pmn2_1, 16 atoms in the primitive cell, 20.98 Å³ per atom, 3.24 g/cm³", "Neighbours: Li has 4 S at 2.38 to 2.43 Å [LiS₄ tetrahedron, angles 106 to 113°]. Cd has 4 S (1 at 2.52, 1 at 2.55 and 2 at 2.56 Å) [CdS₄ tetrahedron]. Ge has 4 S (1 at 2.21 and 3 at 2.22 Å) [GeS₄ tetrahedron]. S1 has 1 Ge at 2.21 Å, 2 Li at 2.40 Å and 1 Cd at 2.55 Å. S2 has 1 Ge at 2.22 Å, 2 Li at 2.38 Å and 1 Cd at 2.52 Å. S3 has 1 Ge at 2.22 Å, 2 Li at 2.42 and 2.43 Å and 1 Cd at 2.56 Å. The shortest Li–Cd distance is 3.81 Å, Li–Li 3.81 Å, Cd–Ge 3.86 Å and Li–Ge 3.88 Å.", "Formation energy: −0.997 eV per atom, from bcc Li (space group Im-3m), hcp Cd (space group P6_3/mmc), Ge (space group Fd-3m) and orthorhombic S₈ (space group Fddd).", "Magnetism: no moments survive from a start with parallel spins.", "Band gap (r²SCAN+rVV10): 2.84 eV, direct, at Γ."]}, "run_times": {"this_calculation": ["r²SCAN+rVV10 single point, 2 runs (16 atoms): 19 s (120 k-points) and 32 s (36 k-points, spin-polarised) on 4 vCPUs (Intel Xeon 6975P-C).", "r²SCAN+rVV10 relaxation (16 atoms, 36 k-points, 5 steps): 26 s on 4 vCPUs (Intel Xeon 6975P-C).", "r²SCAN+rVV10 single point with band energies, 2 runs (16 atoms, 36 k-points): 10 s (bands at 4 k-points) and 45 s (bands at 55 k-points) on 4 vCPUs (Intel Xeon).", "Together these used 8.8 vCPU-minutes."]}}